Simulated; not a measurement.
{"formula": "Ta5GaSi2", "space_group": "I4/mcm", "property": "optical response and colour of a metal", "method": {"name": "r²SCAN", "program": "dft", "known_error": "In our tests on 21 metals, its reflectance near 633 nm missed the measured one by 4 percentage points in the median, but by 19 to 28 in copper, TiN and AuAl₂, and in an earlier test by 38 in VN."}, "notes": ["The spectrum is that of independent particles, without local fields or spin–orbit coupling. The free electrons' damping isn't calculated, but taken as 0.1 eV. The transitions between bands are smeared by 0.1 eV, and their lifetimes, which would smooth peaks and dips, are left out.", "A reflectance is a flat surface's at normal incidence, and the colour is that of its mirror reflection in daylight. They and ε are means over polarisations. The film is free-standing and has that mean ε, and the sunlight is AM1.5G. The sphere is far smaller than the wavelength, and a value for a range is a mean over photon energy.", "The lowest plasmon is taken as the first energy at which ε₁ rises through zero with an ε₂ under 2, or under 5 if that zero is sharp. The strongest peak of energy loss can lie far higher. Over 8 eV ε₁ often grazes zero, so the plasmon can be many eV wide, and another zero could have counted. Its energy hasn't been tested against measurement."], "values": {"unscreened_plasma_energy_of_free_electrons_eV": 2.78, "least_unscreened_plasma_energy_over_polarisations_eV": 2.62, "polarisation_of_plasmon_and_onset": "along c", "lowest_plasmon_eV": 20.65, "interband_onset_eV": null, "reflectance_percent": {"450 nm": 46, "550 nm": 50, "633 nm": 52, "650 nm": 52}, "permittivity_at_633_nm": {"ε1": 3.0, "ε2": 21}, "interband_ε2": {"0.5 eV": 68, "0.75 eV": 50, "1 eV": 40, "1.25 eV": 34, "1.5 eV": 28, "2 eV": 21, "3 eV": 15, "5 eV": 12}, "colour_CIELAB": {"L*": 76, "a*": 1, "b*": 4, "C*": 4}, "sunlight_absorbed_by_an_opaque_piece_percent": 44, "daylight_through_a_10_nm_film_percent": 24, "width_of_hyperbolic_range_eV": 0.0, "absorption_of_a_small_sphere_in_water_um2_per_um3": {"400 to 700 nm": 13, "700 to 1350 nm": 4.7}, "mean_interband_ε2_from_800_to_2500_nm": 42}, "structure": {"cell": {"a": 6.576, "c": 11.896}, "sites": [["Ta", "4c", 0, 0, 0], ["Ta", "16l", 0.1641, 0.6641, 0.1487], ["Ga", "4a", 0, 0, 0.25], ["Si", "8h", 0.3702, 0.8702, 0]], "relaxed_in": "r²SCAN", "starting_structure": "a guess, made by putting other elements into another crystal's structure, and relaxing or resizing it with learned potentials"}, "ground_state": {"method": "r²SCAN", "program": "dft", "energy_above_hull_meV_per_atom": 0, "magnetic_order": "none"}, "notes_on_the_results": {"notes": ["The free electrons' plasma energy is 2.78 eV (2.6 across c and 3.1 along c). The plasmon is given for light polarised along c, where the crystal conducts best. That polarisation's ε₁ first rises through zero at 0.78 eV, but with an ε₂ of 49 that is too damped to count as a plasmon. The lowest zero that is sharp, or has little loss, is the plasmon at 20.65 eV.", "For light polarised along c, the ε₂ of the transitions between bands is already over 1 at 0.3 eV, the lowest energy that is looked at, so no onset is given. A clear window, in which it stays under 1 just above the plasmon, is looked for only where the plasmon lies under 5 eV.", "The absorption of a small sphere of it in water has no strong, clear peak between 0.5 and 5 eV, but rises to 39 μm² per μm³ by 5 eV. The sphere's plasmon needs ε₁ near −3.5 and a small ε₂.", "From 6.37 eV to 7.54 eV, ε₁ is negative for one polarisation and positive for another, and that is the widest of several such stretches. But to count as hyperbolic it has to be larger in size than ε₂ in both, and no such range is 0.05 eV wide. Within that stretch it comes nearest at 7.28 eV, where ε is 1.5 + 9.2i across c and −2.0 + 9.4i along c.", "The remaining notes are on the crystal's structure and ground state.", "Spin–orbit coupling takes the ground state's density of states at the Fermi level from 0.20 to 0.15 per eV per atom."]}, "run_times": {"this_property": ["r²SCAN single point with independent-particle optics (16 atoms, 245 k-points, 214 bands, k·p interpolation between the k-points): 2.2 min on 4 vCPUs (AMD EPYC)."]}}